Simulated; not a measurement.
{"material": "amorphous Si₃₃Se₅₇Te₁₀", "family": "infrared chalcogenide glasses", "design": {"base": "Se", "second": "Si", "second_percent": 33, "third": "Te", "third_percent": 10, "fourth": null, "fourth_percent": 0}, "nominal_atomic_percent": {"Se": 57.0, "Si": 33.0, "Te": 10.0}, "method": "One cell of this glass, which learned potentials quenched from the melt and DFT then relaxed. One cell's values scatter about the glass's. The melts were cooled under a load, which was chosen to bring six trial glasses near their measured densities. So fast a quench leaves more disorder than a real glass has, and the composition may really crystallise or unmix. VASP then calculated the cells in r²SCAN+rVV10 at one k-point, without spin. A cell counts as relaxed if no force is over 0.15 eV/Å. A learned potential proposes how the ions follow a strain or a field, and directions in which it slides are pinned. That can leave one cell's modulus a fifth too high. The moduli are Voigt's averages, an upper bound. Neighbours are counted within 0.4 Å of the sum of their covalent radii but not across four-membered rings, and their means are over the atoms. The mean bond length averages each kind of bond's median. The formation energy is from the elements' crystals and molecules, whose runs had their own cutoff and k-meshes, with no correction. The electrons' responses are plain r²SCAN's. The spectrum is of independent electrons on a finer mesh, with the empty bands raised by HSE06's shift. Tauc's line is fitted where α is 100,000 to 400,000 per cm. The index is at 1550 nm, from that spectrum alone. The index leaves out the defects' absorption, below the Tauc gap or under 0.25 eV in r²SCAN. A nearly gapless cell's index can be a fifth from the others'.", "check_against_measurements": {"summary": "Against measurements on chalcogenide films and glasses, this method's mean error, and its root-mean-square error in a change, were: density 3% low and 4% (32 cases, and 1 with no value); Young's modulus 14% low and 20% (32 cases); index 7% high and 11% (18 cases); dielectric constant κ 4% high and 24% (8 cases, and 2 with no value); Tauc gap 22% low and 29% (27 cases). Over amorphous materials of all sorts, they were 1% high and 2% for 50 bond lengths, and 1% high and 13% for 53 coordination numbers. Between like materials the Tauc gap did no better than predicting no change. There were too few cases to judge dielectric constant κ. No formation energy or thermal conductivity was compared.", "properties": {"density": {"bar": "met", "least_change_taken_as_resolved": "10%"}, "Young's modulus": {"bar": "missed, with an error in a change of 20%, against a bar of 13% and 44% for predicting no change", "least_change_taken_as_resolved": "22%"}, "refractive index": {"bar": "missed, with an error in a change of 11%, against a bar of 3.5% and 22% for predicting no change", "least_change_taken_as_resolved": "13%"}, "mean bond length": {"bar": "missed, with an error in a change of 2.7% among films, against a bar of 2% and 22% for predicting no change", "least_change_taken_as_resolved": "4%"}, "mean coordination number": {"bar": "missed, with an error in a change of 13% (15% among films), against a bar of 10% and 69% for predicting no change", "least_change_taken_as_resolved": "17%"}}, "failed": {"Tauc gap, between like materials": "an error in a change of 29%, against a bar of 9% and 24% for predicting no change"}}, "atoms_in_the_cell": {"Se": 57, "Si": 33, "Te": 10}, "density_g_per_cm3": 3.437, "youngs_modulus_gpa": 14.014, "mean_coordination": 2.68, "mean_bond_length_angstrom": 2.335, "formation_energy_ev_per_atom": -0.323, "static_dielectric_constant": 7.358, "refractive_index": 2.23, "tauc_gap_ev": 2.06, "bulk_modulus_gpa": 10.932, "shear_modulus_gpa": 5.447, "electronic_dielectric_constant": 5.261, "hse06_gap_between_levels_at_gamma_ev": 1.451, "failures": [], "structure_from_the_learned_potential": {"cubic_cell_side_angstrom": 14.759, "positions_angstrom": {"Se": [[8.233, 1.71, 3.782], [11.778, 6.226, 6.136], [11.171, 0.953, 5.836], [2.18, 11.197, 5.224], [5.273, 12.943, 5.028], [4.923, 2.661, 3.258], [4.76, 1.611, 10.871], [4.523, 4.961, 9.092], [13.955, 6.901, 9.109], [3.622, 14.312, 13.726], [7.827, 2.919, 9.685], [8.356, 0.093, 12.736], [2.818, 7.932, 7.155], [11.456, 6.586, 14.071], [9.002, 5.646, 1.641], [5.292, 8.109, 10.973], [13.512, 10.893, 8.409], [6.987, 2.622, 0.362], [12.265, 14.478, 12.6], [14.263, 8.695, 5.271], [4.778, 1.455, 6.938], [12.85, 11.254, 2.106], [4.122, 11.068, 12.243], [9.957, 13.026, 3.471], [10.831, 4.872, 9.519], [0.712, 8.345, 14.226], [12.849, 9.531, 11.728], [3.438, 11.61, 1.264], [7.99, 10.626, 7.533], [2.389, 0.071, 2.474], [8.571, 4.105, 6.342], [2.041, 2.784, 8.496], [2.593, 7.691, 3.701], [10.496, 8.505, 8.508], [10.724, 1.312, 9.91], [2.23, 5.874, 11.717], [13.233, 14.759, 2.597], [13.975, 2.853, 11.064], [10.49, 1.066, 0.808], [4.383, 10.789, 8.25], [6.594, 13.044, 10.281], [5.376, 5.682, 5.328], [13.534, 12.7, 5.512], [7.549, 6.648, 8.532], [1.383, 9.459, 10.522], [9.622, 9.378, 1.54], [5.313, 8.7, 0.173], [8.456, 7.645, 5.059], [6.184, 13.934, 1.784], [12.312, 7.496, 2.741], [11.986, 3.542, 3.327], [14.18, 14.628, 9.227], [2.947, 3.053, 0.009], [9.603, 3.685, 12.947], [5.584, 9.437, 4.999], [5.878, 4.733, 12.351], [2.892, 13.853, 9.281]], "Si": [[4.344, 11.079, 5.991], [4.438, 5.994, 11.118], [9.336, 14.752, 4.859], [10.321, 7.931, 6.307], [12.669, 1.534, 4.196], [12.802, 0.91, 10.744], [5.727, 14.129, 6.902], [2.606, 7.375, 13.395], [8.716, 4.691, 8.55], [3.649, 1.202, 8.925], [4.93, 12.928, 8.732], [8.246, 12.291, 8.848], [3.96, 13.817, 1.162], [13.288, 10.516, 6.197], [11.793, 6.628, 8.395], [14.741, 2.072, 9.069], [10.396, 4.703, 0.065], [2.9, 12.135, 13.855], [11.664, 3.017, 1.111], [12.293, 12.921, 3.578], [11.466, 9.593, 2.872], [14.009, 9.079, 9.804], [0.248, 9.813, 12.48], [2.916, 2.268, 2.225], [7.412, 6.057, 6.336], [5.781, 3.585, 10.403], [10.536, 7.29, 1.289], [4.309, 8.89, 12.885], [6.542, 1.368, 2.227], [4.208, 7.656, 5.338], [10.242, 14.456, 11.466], [8.913, 1.841, 14.104], [1.76, 8.981, 5.402]], "Te": [[13.7, 2.491, 14.495], [13.437, 3.347, 7.335], [0.433, 12.168, 13.328], [0.84, 4.481, 0.31], [10.225, 12.188, 10.387], [4.166, 6.369, 0.399], [10.846, 10.22, 5.345], [0.935, 3.533, 3.171], [8.245, 14.559, 7.244], [0.08, 1.749, 5.533]]}}, "structure_relaxed_by_dft": {"cubic_cell_side_angstrom": 14.796, "positions_angstrom": {"Se": [[8.417, 1.718, 3.685], [11.786, 6.086, 6.189], [11.19, 1.05, 5.973], [2.129, 11.311, 5.222], [5.232, 13.062, 4.959], [5.221, 2.748, 3.154], [4.734, 1.546, 10.862], [4.426, 4.974, 9.166], [13.733, 6.87, 9.324], [3.469, 14.448, 13.732], [7.721, 2.99, 9.638], [8.337, 14.79, 12.741], [2.894, 7.988, 7.047], [12.099, 6.221, 14.067], [9.405, 5.669, 1.414], [5.306, 8.131, 11.098], [13.319, 10.837, 8.546], [7.255, 2.647, 0.303], [12.174, 14.013, 12.626], [14.294, 8.707, 5.439], [4.599, 1.485, 6.925], [13.083, 11.436, 2.261], [4.083, 11.125, 12.305], [10.051, 13.057, 3.619], [10.454, 5.076, 9.64], [0.682, 8.402, 14.305], [12.813, 9.625, 11.899], [3.428, 11.812, 1.302], [8.014, 10.761, 7.234], [2.488, 0.353, 2.51], [8.436, 4.151, 6.302], [1.879, 2.74, 8.683], [2.498, 7.874, 3.595], [10.36, 8.523, 8.317], [10.818, 1.19, 10.059], [2.214, 5.923, 11.812], [13.381, 0.083, 2.94], [14.171, 2.344, 11.537], [10.573, 0.833, 0.742], [4.395, 10.825, 8.139], [6.576, 12.985, 10.175], [5.314, 5.765, 5.041], [13.457, 12.725, 5.807], [7.285, 6.778, 8.306], [1.265, 9.425, 10.574], [10.199, 9.304, 1.181], [5.239, 8.818, 0.254], [8.501, 7.596, 4.838], [6.189, 14.03, 1.631], [12.772, 7.518, 2.658], [11.798, 3.541, 3.23], [14.213, 14.451, 9.314], [2.903, 3.338, 0.063], [9.838, 3.51, 12.865], [5.577, 9.531, 4.856], [5.82, 4.695, 12.402], [2.853, 13.833, 9.296]], "Si": [[4.326, 11.156, 5.885], [4.409, 6.025, 11.195], [9.441, 0.073, 4.874], [10.343, 7.821, 6.148], [12.708, 1.783, 4.381], [12.86, 0.573, 10.934], [5.633, 14.248, 6.854], [2.585, 7.43, 13.471], [8.468, 4.829, 8.498], [3.533, 1.184, 8.957], [4.882, 12.971, 8.668], [8.207, 12.355, 8.647], [3.915, 14.042, 1.15], [13.238, 10.514, 6.316], [11.629, 6.626, 8.423], [14.678, 1.898, 9.346], [10.724, 4.494, 14.715], [2.897, 12.242, 13.912], [11.778, 2.761, 1.097], [12.377, 13.026, 3.795], [11.822, 9.585, 2.766], [13.887, 9.068, 9.944], [0.205, 9.859, 12.565], [3.09, 2.572, 2.288], [7.313, 6.12, 6.128], [5.681, 3.568, 10.44], [11.086, 7.175, 1.113], [4.283, 8.952, 12.989], [6.71, 1.381, 2.131], [4.182, 7.751, 5.154], [10.201, 14.314, 11.477], [9.074, 1.707, 14.067], [1.74, 9.083, 5.385]], "Te": [[13.946, 2.018, 0.108], [13.016, 3.198, 8.055], [0.44, 12.226, 13.364], [0.566, 4.38, 0.055], [10.118, 12.13, 10.241], [4.145, 6.433, 0.43], [10.908, 10.103, 5.173], [1.796, 3.971, 3.767], [8.169, 14.695, 7.21], [14.634, 2.732, 5.723]]}}, "run_times": ["melt and quench on a learned NEP in LAMMPS, and an anneal on PET-MAD-S 1.6, 6 runs (100 atoms): 914 to 1,064 s each on 4 vCPUs (AMD EPYC).", "r²SCAN+rVV10 relaxation in VASP, 6 runs (100 atoms): 555 to 4,322 s each on 16 vCPUs (AMD EPYC, Intel Xeon).", "r²SCAN response to a field in VASP, 4 runs (100 atoms): 977 to 2,390 s each on 16 vCPUs (AMD EPYC, Intel Xeon).", "r²SCAN+rVV10 force constants in VASP, 4 runs (100 atoms): 809 to 1,067 s each on 16 vCPUs (AMD EPYC, Intel Xeon).", "r²SCAN+rVV10 elastic constants in VASP, 6 runs (100 atoms): 781 to 2,957 s each on 16 vCPUs (AMD EPYC, Intel Xeon).", "HSE06 levels in VASP, 4 runs (100 atoms): 199 to 260 s each on 16 vCPUs (AMD EPYC).", "r²SCAN optical spectrum in VASP, 4 runs (100 atoms): 699 to 970 s each on 16 vCPUs (AMD EPYC)."]}